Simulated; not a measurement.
{"formula": "Ra3Co2H12", "space_group": "P-3m1", "property": "relaxed structure and formation energy", "method": {"name": "r²SCAN", "program": "dft", "known_error": "On compounds other than oxides and halides in our tests, it missed measured formation enthalpies by 0.06 eV per atom and volumes by 1.6% on average."}, "notes": ["DFT took every step of the relaxation. No distortion of lower symmetry was looked for, except any that an order of spins or orbitals brings, so the crystal may be unstable against one.", "The values with spin–orbit coupling rest on a further run, with no atom moved. All the others leave it out.", "The hull is built from a list of measured and predicted phases of these elements, in the same method. Most of those were relaxed by a learned potential and then loosely by DFT, which in a few left the potential's cell as it was.", "In our tests the cohesive energies of 22 transition metals missed by 0.4 eV per atom on average, and a compound carries its elements' errors in proportion.", "The formation energy leaves out zero-point energy, which matters with so much hydrogen.", "A label such as Ra1 counts that element's sites, in the structure's order.", "The formation energy is relative to bcc Ra, ferromagnetic fcc Co (lower in r²SCAN than its usual form) and H₂ molecules.", "Our list of phases has no other structure of this formula, so none was compared.", "Nearly all the compounds of Ra from which the hull is built are copies of like elements' compounds, so a missing competing phase is likelier than usual.", "Radium has no stable isotope, so this crystal is radioactive.", "The gap in r²SCAN is typically 20 to 30% too narrow, by our tests."], "values": {"formation_energy_eV_per_atom": -0.442, "energy_above_hull_meV_per_atom": 0, "cohesive_energy_eV_per_atom": 2.91, "band_gap_eV": 2.38, "gap_is_direct": false, "least_direct_gap_eV": 2.45, "density_g_per_cm3": 5.83, "volume_Å3_per_atom": 13.54, "magnetic_order": "none", "formation_energy_with_spin_orbit_eV_per_atom": -0.443, "band_gap_with_spin_orbit_eV": 2.39, "least_direct_gap_with_spin_orbit_eV": 2.41, "dimensions_of_bonding": 3, "is_polar": false, "nearest_neighbours_Å": {"Co–H": 1.53, "Ra–H": 2.77}, "neighbours": {"Ra1": "18 H (12 at 3.01 and 6 at 3.52 Å)", "Ra2": "12 H (9 at 2.77 and 3 at 2.99 Å) [distorted RaH₁₂ cuboctahedron]", "Co": "6 H (3 at 1.53 and 3 at 1.56 Å) [CoH₆ octahedron]", "H1": "1 Co at 1.56 Å and 4 Ra (2 at 2.77, 1 at 2.99 and 1 at 3.52 Å)", "H2": "1 Co at 1.53 Å and 3 Ra (1 at 2.77 and 2 at 3.01 Å)"}, "shortest_distances_of_other_pairs_Å": {"Ra–Co": 3.34}, "lowest_mixture_of_other_formulas": [{"formula": "Ra2CoH6", "space_group": "Fm-3m", "share_of_atoms": 0.794, "formation_energy_eV_per_atom": -0.471, "structure_is_by_analogy": true}, {"formula": "H2", "share_of_atoms": 0.176}, {"formula": "Co", "share_of_atoms": 0.029}], "energy_above_that_mixture_meV_per_atom": -69}, "structure": {"cell": {"a": 5.491, "c": 8.814}, "sites": [["Ra", "1a", 0, 0, 0], ["Ra", "2d", "1/3", "2/3", 0.3571], ["Co", "2d", "1/3", "2/3", 0.7621], ["H", "6i", 0.1973, 0.8027, 0.6627], ["H", "6i", 0.4616, 0.5384, 0.8667]], "relaxed_in": "r²SCAN", "before_relaxation": {"source": "a guess, made by putting other elements into another crystal's structure, with its cell estimated from like compounds, by learned potentials and a fit to DFT's volumes", "space_group": "P-3m1", "cell": {"a": 5.727, "c": 8.132}, "sites": [["Ra", "1a", 0, 0, 0], ["Ra", "2d", "1/3", "2/3", 0.3568], ["Co", "2d", "1/3", "2/3", 0.759], ["H", "6i", 0.1952, 0.8048, 0.6589], ["H", "6i", 0.4639, 0.5361, 0.8666]]}}, "notes_on_the_results": {"notes": ["Through its 18 H, Ra1 shares faces with 6 Ra and 6 Co, edges with 6 Ra, and corners with 6 Ra. Through its 12 H, Ra2 shares faces with 6 Ra and 4 Co, and corners with 9 Ra. Through its 6 H, Co shares faces with 7 Ra.", "The relaxed crystal is itself among the listed phases, one built by analogy with a form of Ba₃Ir₂H₁₂.", "No moments survive from a start with parallel spins.", "The band gap is indirect, from A to K. The least direct gap lies at K."]}, "run_times": {"relaxation_and_ground_state": ["r²SCAN single point, 3 runs (17 atoms): from 6 s (36 k-points) to 19 s (48 k-points, spin-polarised) on 4 vCPUs, summing to 33 s.", "r²SCAN relaxation (17 atoms, 48 k-points, 11 steps): 63 s on 4 vCPUs (Intel Xeon).", "r²SCAN relaxation (17 atoms, 75 k-points, 2 steps): 4 s on 16 vCPUs (AMD EPYC).", "r²SCAN single point with band energies, 2 runs (17 atoms, 75 k-points): 7 s (bands at 14 k-points) and 11 s (bands at 40 k-points) on 4 vCPUs (AMD EPYC).", "r²SCAN+SOC single point with band energies (17 atoms, 36 k-points, bands at 10 k-points): 12 s on 16 vCPUs (AMD EPYC).", "Together these used 12 vCPU-minutes."]}}